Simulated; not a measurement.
{"formula": "Rb2SBr6", "space_group": "Fm-3m", "property": "band gap", "method": {"name": "HSE06, without phonons or spin–orbit coupling, but for the values that name the coupling", "program": "dft", "known_error": "In our tests on 150 semiconductors to which it gave 1 to 4 eV, HSE06 missed the measured gap by 0.3 eV on average, and was up to about 1 eV too narrow in ionic ones."}, "notes": ["In our tests on 16 gaps under 4 eV, HSE06 with the coupling was 0.2 eV narrower than measured on average, and it can be 1 eV narrower in an ionic crystal."], "values": {"band_gap_eV": 2.0, "gap_type": "indirect", "valence_top_at": "W", "conduction_bottom_at": "L", "least_direct_gap_eV": 2.35, "least_direct_gap_at": "L", "band_gap_with_spin_orbit_eV": 1.91}, "structure": {"cell": {"a": 10.329}, "sites": [["Rb", "8c", 0.25, 0.25, 0.25], ["S", "4a", 0, 0, 0], ["Br", "24e", 0.2422, 0, 0]], "relaxed_in": "r²SCAN+rVV10", "starting_structure": "a calculated one, made by putting other elements into a structure from the Materials Project or the Crystallography Open Database and relaxing it with the learned potential PET-OMat"}, "ground_state": {"method": "r²SCAN+rVV10", "program": "dft", "energy_above_hull_meV_per_atom": 3, "band_gap_eV": 1.47, "magnetic_order": "none"}, "notes_on_the_results": {"notes": ["The gap with spin–orbit coupling is HSE06's, less the 0.09 eV that the coupling takes from the gap in r²SCAN on this structure."]}, "run_times": {"this_property": ["HSE06 single point (9 atoms, 4×4×4 k-mesh): 13 s on 16 vCPUs (Intel Xeon).", "r²SCAN single point, 2 runs (9 atoms): 6 s (4×4×4 k-mesh) and 7 s (5×5×5 k-mesh) on 4 vCPUs (Intel Xeon).", "r²SCAN single point with band energies, 2 runs (9 atoms, 4×4×4 k-mesh): 9 s (bands at 5 k-points) and 13 s (bands at 21 k-points) on 4 vCPUs (Intel Xeon).", "r²SCAN+SOC single point with band energies (9 atoms, 4×4×4 k-mesh, with a search for the band edges over many further k-points): 8 s on 16 vCPUs (Intel Xeon).", "Together these used 7.9 vCPU-minutes.", "Of these, the runs added for a study of the band edges with spin–orbit coupling (methods run: r²SCAN, r²SCAN+SOC) used 4.5 vCPU-minutes.", "A calculation may also rest on runs that weren't added for it."]}}